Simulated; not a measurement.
{"formula": "Mg4B2S6O25", "space_group": "P-3", "property": "band gap under pressure", "method": {"name": "r²SCAN, from cells of slightly less and more volume with the shape and atoms relaxed, at 0 K", "program": "dft", "known_error": "In our tests of r²SCAN on nine mostly stiff crystals without moments, the gap's dE/d ln V was on average 1.0 eV from the measured one and its dE/dP 7 meV per GPa, though a soft crystal's error per GPa can be many times that."}, "notes": ["The remaining notes are on the crystal's structure and ground state.", "The gap in r²SCAN is typically 20 to 30% too narrow, by our tests."], "structure": {"cell": {"a": 8.022, "c": 7.511}, "sites": [["Mg", "2d", "1/3", "2/3", 0.0464], ["Mg", "2d", "1/3", "2/3", 0.4469], ["B", "2c", 0, 0, 0.1798], ["S", "6g", 0.0405, 0.3529, 0.7481], ["O", "1a", 0, 0, 0], ["O", "6g", 0.0553, 0.864, 0.2622], ["O", "6g", 0.1224, 0.6089, 0.2468], ["O", "6g", 0.1561, 0.4235, 0.9092], ["O", "6g", 0.1523, 0.4325, 0.5869]], "relaxed_in": "r²SCAN", "starting_structure": "a calculated one from the Open Quantum Materials Database"}, "values": {"gap_slope_with_pressure_meV_per_GPa": 57.2, "gap_slope_with_log_volume_eV": -3.54, "least_direct_gap_slope_with_log_volume_eV": -3.54, "hydrostatic_bulk_modulus_GPa": 61.9}, "ground_state": {"method": "r²SCAN", "program": "dft", "energy_above_hull_meV_per_atom": 0, "band_gap_eV": 6.97, "magnetic_order": "none"}, "notes_on_the_results": {"notes": ["With 2% less and more volume (steps of 0.02 in ln V), and the shape and atoms relaxed, the pressure changes by +1.28 and −1.20 GPa, which is a bulk modulus of 61.9 GPa. Each 1% of volume changes a by 0.37% and c by 0.26%.", "The r²SCAN gap changes by +71 meV when squeezed and by −71 meV when stretched, so dE/d ln V is −3.54 eV and dE/dP is 57.2 meV per GPa.", "The gap stays direct, so the least direct gap has nearly the same slope."]}, "run_times": {"this_property": ["r²SCAN relaxation in a fixed cell, 5 runs (37 atoms, 5×5×5 k-mesh): from 18 s (2 steps) to 30 s (6 steps) on 16 vCPUs (AMD EPYC), summing to 1.9 min.", "r²SCAN single point with band energies, 3 runs (37 atoms, 3×3×3 k-mesh, bands at 14 k-points): 7 to 9 s each on 16 vCPUs (AMD EPYC), summing to 24 s.", "Together these used 38 vCPU-minutes."]}}